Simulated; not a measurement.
{"formula": "Rh2MnSi", "space_group": "Fm-3m", "property": "optical response and colour of a metal", "method": {"name": "r²SCAN", "program": "dft", "known_error": "In our tests on 21 metals, its reflectance near 633 nm missed the measured one by 4 percentage points in the median, but by 19 to 28 in copper, TiN and AuAl₂, and in an earlier test by 38 in VN."}, "notes": ["The spectrum is that of independent particles, without local fields or spin–orbit coupling. The free electrons' damping isn't calculated, but taken as 0.1 eV. The transitions between bands are smeared by 0.1 eV, and their lifetimes, which would smooth peaks and dips, are left out.", "A reflectance is a flat surface's at normal incidence, and the colour is that of its mirror reflection in daylight. They and ε are means over polarisations. The film is free-standing and has that mean ε, and the sunlight is AM1.5G. The sphere is far smaller than the wavelength, and a value for a range is a mean over photon energy.", "These are the figures of the magnetic order that is given, and can change much with that order. The plasma energy and colour can be far off if the moments are false.", "The lowest plasmon is taken as the first energy at which ε₁ rises through zero with an ε₂ under 2, or under 5 if that zero is sharp. The strongest peak of energy loss can lie far higher. Over 8 eV ε₁ often grazes zero, so the plasmon can be many eV wide, and another zero could have counted. Its energy hasn't been tested against measurement.", "The remaining notes are on the crystal's structure and ground state.", "r²SCAN can give a metal moments that are too large, or that the real one lacks, and can choose the wrong order."], "structure": {"cell": {"a": 5.948}, "sites": [["Rh", "8c", 0.25, 0.25, 0.25], ["Mn", "4a", 0, 0, 0], ["Si", "4b", 0.5, 0.5, 0.5]], "relaxed_in": "r²SCAN", "starting_structure": "a calculated one from the Open Quantum Materials Database"}, "values": {"unscreened_plasma_energy_of_free_electrons_eV": 4.77, "lowest_plasmon_eV": 17.5, "interband_onset_eV": null, "reflectance_percent": {"450 nm": 42, "550 nm": 43, "633 nm": 45, "650 nm": 46}, "permittivity_at_633_nm": {"ε1": 4.9, "ε2": 16}, "interband_ε2": {"0.5 eV": 19, "0.75 eV": 19, "1 eV": 16, "1.25 eV": 15, "1.5 eV": 16, "2 eV": 15, "3 eV": 13, "5 eV": 10}, "colour_CIELAB": {"L*": 72, "a*": 2, "b*": 1, "C*": 2}, "sunlight_absorbed_by_an_opaque_piece_percent": 51, "daylight_through_a_10_nm_film_percent": 31, "absorption_of_a_small_sphere_in_water_um2_per_um3": {"400 to 700 nm": 14, "700 to 1350 nm": 7.4}, "mean_interband_ε2_from_800_to_2500_nm": 17}, "ground_state": {"method": "r²SCAN", "program": "dft", "energy_above_hull_meV_per_atom": 0, "magnetic_order": "ferromagnetic"}, "notes_on_the_results": {"notes": ["The mean ε₁ first rises through zero at 1.17 eV, but with an ε₂ of 16 that is too damped to count as a plasmon. The lowest zero that is sharp, or has little loss, is the plasmon at 17.50 eV.", "Up to 8 eV, the mean ε₂ of the transitions between bands has a local peak of 18 at 4.1 eV. It is already over 1 at 0.3 eV, the lowest energy that is looked at, so no onset is given. A clear window, in which it stays under 1 just above the plasmon, is looked for only where the plasmon lies under 5 eV.", "Between 0.5 and 5 eV, a small sphere of it in water absorbs with its most prominent peak at 3.16 eV, where its cross-section for each volume is 25 μm² per μm³ and ε is 2.7 + 9.7i. By 5 eV that cross-section has risen further, to 49. The sphere's plasmon needs ε₁ near −3.5 and a small ε₂."]}, "run_times": {"this_property": ["r²SCAN single point with independent-particle optics (4 atoms, 16×16×16 k-mesh, 64 bands, k·p interpolation between the k-points, spin-polarised): 64 s on 4 vCPUs (AMD EPYC)."]}}